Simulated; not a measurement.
{"formula": "CaMn0.5Ti0.5O3", "space_group": "Pnma", "property": "random alloy", "of": {"alloy": "CaMn1-xTixO3", "x": 0.5}, "method": {"name": "r²SCAN+U (U = 1.7 eV on Mn and 1.4 eV on Ti) on a special quasirandom cell of 80 atoms, at 0 K and without the entropy of mixing; the gap is HSE06's without spin–orbit coupling, from that cell's highest filled level to its lowest empty one", "program": "The DFT code, and icet 4.0 for the arrangement", "known_error": "In our tests on 44 magnetic insulators of 3d metals, HSE06 missed the measured gap, mostly an edge of absorption, by 0.7 eV on average, and was usually too wide."}, "notes": ["The gap is that of one small arrangement, whose outermost levels may lie on a few atoms, so it can differ in a larger cell.", "r²SCAN+U can choose the wrong magnetic order for an end member, or give one to a crystal that really has none.", "The distances are means over each shared site's 6 nearest atoms.", "The formation energy is relative to fcc Ca, Mn's fitted energy, Ti's fitted energy and O₂'s fitted energy."], "values": {"band_gap_eV": 2.82, "mixing_energy_meV_per_atom": -4.6, "interaction_parameter_eV_per_shared_site": -0.091, "formation_energy_eV_per_atom": -3.003, "net_spin_moment_μB_per_atom": 0.0, "mean_sizes_of_spin_moments_in_atomic_spheres_μB": {"Mn": 2.56}, "density_g_per_cm3": 4.31, "volume_Å3_per_atom": 10.74, "volume_above_vegards_law_percent": 0.1, "mean_nearest_neighbour_distances_Å": {"Mn–O": 1.91, "Ti–O": 1.95}}, "structure": {"cell": {"a": 5.368, "b": 7.534, "c": 5.312}, "sites": [["Ca", "4c", 0.0387, 0.25, 0.4925], [{"Mn": 0.5, "Ti": 0.5}, "4a", 0, 0, 0], ["O", "4c", 0.4849, 0.25, 0.5716], ["O", "8d", 0.212, 0.5373, 0.7111]], "relaxed_in": "r²SCAN+U", "starting_structure": "one between the relaxed CaMnO3 and CaTiO3, both begun in the structure of CaMnO3, which is a calculated one from the Materials Project"}, "ground_state": {"method": "r²SCAN+U", "program": "dft", "energy_above_hull_meV_per_atom": 8}, "notes_on_the_results": {"notes": ["Among measured and predicted phases the hull is of Ca2MnTiO6 (P2_1/c), and lies 13 meV per atom below the end members in this structure, from which the mixing energy is taken.", "The cell's spins were started in the antiferromagnetic order that was found for CaMnO3. No other start was tried, so a lower state may exist, and a real alloy's spins may be disordered. The mixing energy is taken from each end member's own lowest state, which for CaTiO3 has no moments.", "The structure is the supercell's average, in CaMnO3's symmetry, and the atoms lie up to 0.07 Å from its sites. A learned potential took the relaxation's first steps, and DFT finished it.", "The crystal lies 8 meV per atom above another structure of this formula, one from the Materials Project in space group P2_1/c. That structure has a formation energy of −3.011 eV per atom and 10.7 Å³ per atom, and is listed with 20 atoms in its primitive cell. On its own mesh of k-points, that structure's gap is 2.1 eV in r²SCAN+U (a full calculation may find another magnetic order, and a gap that differs by about 1 eV).", "Another structure of this formula, one from the Materials Project in space group I4/m, lies 5 meV per atom above the crystal, which counts as a tie, and has nearly the same volume."]}, "run_times": {"this_property": ["r²SCAN+U single point, 6 runs (20 atoms): from 12 s (54 k-points, spin-polarised) to 19 s (96 k-points, spin-polarised, light settings) on 4 vCPUs (AMD EPYC), summing to 95 s.", "r²SCAN+U single point, 21 runs (spin-polarised): from 7 s (20 atoms, 128 k-points, light settings) to 45 s (40 atoms, 4×4×4 k-mesh, light settings) on 16 vCPUs, summing to 6.5 min.", "r²SCAN+U relaxation, 3 runs (spin-polarised, 5 steps): from 10 s (20 atoms, 96 k-points) to 23 s (40 atoms, 45 k-points) on 16 vCPUs (AMD EPYC), summing to 44 s.", "r²SCAN+U single point with band energies, 4 runs (20 atoms, 192 k-points, spin-polarised): from 16 s (bands at 17 k-points) to 26 s (bands at 104 k-points) on 16 vCPUs (AMD EPYC), summing to 87 s.", "The learned potential PET-MAD, first guess at the structure, which DFT may not use (20 atoms): 13 s on 4 vCPUs (AMD EPYC).", "r²SCAN+U single point, 2 runs (20 atoms): 18 s (36 k-points, spin-polarised) and 22 s (200 k-points) on 4 vCPUs (AMD EPYC).", "r²SCAN+U single point (80 atoms, 48 k-points, spin-polarised): 3.2 min on 16 vCPUs (AMD EPYC).", "r²SCAN+U relaxation (20 atoms, 36 k-points, 5 steps): 17 s on 4 vCPUs (AMD EPYC).", "r²SCAN+U relaxation (80 atoms, 3×3×3 k-mesh, spin-polarised, 5 steps): 3.2 min on 16 vCPUs (AMD EPYC).", "r²SCAN+U single point with band energies, 4 runs: from 11 s (20 atoms, 200 k-points, bands at 36 k-points) to 5.2 min (80 atoms, 48 k-points, bands at 36 k-points, spin-polarised) on 16 vCPUs (AMD EPYC), summing to 9.0 min.", "The learned potential PET-OMat, relaxations of the shaken end members, with the choice of their supercell (80 atoms): 48 s on 4 vCPUs (AMD EPYC).", "icet and the learned potential PET-OMat, search for a special quasirandom structure, and its relaxation to start DFT from (80 atoms): 37 s on 4 vCPUs (AMD EPYC).", "HSE06 single point (80 atoms, 8 k-points, spin-polarised): 2.0 min on 32 vCPUs (AMD EPYC).", "Together these used 7.8 vCPU-hours.", "Its runs, timed or not, include those on its pure end members."]}}